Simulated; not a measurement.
{"formula": "W2Ga5", "space_group": "P4/mbm", "property": "orbital make-up of the electronic states", "method": {"name": "r²SCAN, with Löwdin's projections of the states", "program": "our DFT code", "known_error": "In our tests on 61 crystals, our DFT code and VASP agreed within 0.05 eV on a centre and 1 point on a share nine times in ten, but another choice of orbitals often changes a share by 10 to 60% of itself, and typically moves a centre by 0.1 eV, or by 0.3 for an early metal's d and 0.7 for a metal's p."}, "notes": ["Our DFT code projects the states on free atoms' orbitals, made orthogonal by Löwdin's method, and our own script averages over energy, so counts and shares are approximate.", "A shell's centre is the mean energy of the middle 80% of its filled states, over all its element's atoms, and its marks are the means around their 10% and 90% points. Its count includes its share of the bonds, so a formally empty shell has one too.", "Energies are from the Fermi level, and states are counted down to −17 eV. A shell may have gaps between its marks, so its centre is a mean and needn't be a level. Weight in a distant band can pull a mark far out, and the centre too.", "Densities of states are of both spins, and are converged to about 5%, except beside narrow peaks and in dips. Those at the Fermi level are averaged over about 0.1 eV, so beside a steep edge they take in its tail.", "The rest of the states lies in shells that aren't named, such as most elements' outer s, or in no orbital, as between the atoms. Most metals' empty p shells aren't projected on, so their neighbours' counts and shares take in part of that weight.", "These states are calculated without spin–orbit coupling, which would split W 5d."], "structure": {"cell": {"a": 9.075, "c": 2.706}, "sites": [["W", "4g", 0.1794, 0.6794, 0], ["Ga", "2c", 0, 0.5, 0.5], ["Ga", "8j", 0.0583, 0.1993, 0.5]], "relaxed_in": "r²SCAN", "starting_structure": "a calculated one from the Materials Project"}, "values": {"filled_shells": {"W 5d": {"electrons_per_atom": 5.2, "centre_eV": -3.07, "lower_mark_eV": -6.5, "upper_mark_eV": -0.6}, "Ga 4s": {"electrons_per_atom": 1.0, "centre_eV": -7.5, "lower_mark_eV": -10.9, "upper_mark_eV": -3.5}, "Ga 4p": {"electrons_per_atom": 2.1, "centre_eV": -4.48, "lower_mark_eV": -9.3, "upper_mark_eV": -1.3}}, "states_at_the_fermi_level_per_eV_per_atom": 0.4, "mean_states_per_eV_per_atom_in_ranges_from_the_fermi_level": {"−1.5 to 0 eV": 0.35, "−0.3 to 0 eV": 0.4, "0 to 0.3 eV": 0.36, "0 to 1.5 eV": 0.44}, "shares_at_the_fermi_level_percent": {"W 5d": 64, "Ga 4p": 25, "Ga 4s": 4, "the rest": 7}, "states_at_the_fermi_level_per_eV_per_atom_of_its_element": {"W 5d": 0.9, "Ga 4s": 0.022, "Ga 4p": 0.14}}, "ground_state": {"method": "r²SCAN", "program": "our DFT code", "energy_above_hull_meV_per_atom": 125, "magnetic_order": "none"}, "notes_on_the_results": {"notes": ["Within 1.5 eV of the Fermi level the density of states, per eV and atom and averaged over about 0.1 eV, is highest (0.66) at the upper end of that range. Within 1.5 eV of the Fermi level it is lowest (0.12) at −1.15 eV."]}, "run_times": {"this_property": ["Our DFT code, r²SCAN single point with density of states (14 atoms, 208 k-points, 1,536-point k-mesh for the density of states): 34 s on 16 vCPUs (AMD EPYC)."]}}